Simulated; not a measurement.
{"formula": "C14H12Br2CoO6", "space_group": "C2/c", "property": "refractive index and optical absorption", "method": {"name": "r²SCAN+rVV10 by independent particles, moved to HSE06's gap, without excitons, local fields, phonons or spin–orbit coupling", "program": "dft", "known_error": "We have no test on magnets, and in our tests on 54 other crystals with direct gaps over 1.2 eV, it missed the refractive index measured below the gap by 3% on average."}, "notes": ["The onsets share the error of HSE06's gap. In our tests on 44 magnetic insulators of 3d metals, HSE06 missed the measured gap, mostly an edge of absorption, by 0.7 eV on average, and was usually too wide.", "The remaining notes are on the crystal's structure and ground state.", "Without a U, the gap in r²SCAN+rVV10 of a compound with moments on an open d shell can be several times too narrow.", "r²SCAN+rVV10 can choose the wrong magnetic order, or give one to a crystal that really has none."], "caution": "Some of these results are doubtful; see the notes after them.", "structure": {"cell": {"a": 29.37, "b": 4.564, "c": 11.573, "beta": 104.75}, "sites": [["Co", "4a", 0, 0, 0], ["H", "8f", -0.0018, 0.4193, 0.1522], ["H", "8f", 0.0434, 0.4561, 0.1149], ["H", "8f", 0.0746, 0.2429, 0.775], ["H", "8f", 0.1303, 0.433, 0.1403], ["H", "8f", 0.1395, 0.014, 0.2783], ["H", "8f", 0.1975, 0.3573, 0.0518], ["C", "8f", 0.0664, 0.1299, 0.8511], ["C", "8f", 0.095, 0.254, 0.5093], ["C", "8f", 0.0986, 0.0942, 0.4056], ["C", "8f", 0.1322, 0.4482, 0.5605], ["C", "8f", 0.1373, 0.1406, 0.3562], ["C", "8f", 0.1697, 0.4907, 0.5112], ["C", "8f", 0.1718, 0.3376, 0.4076], ["O", "8f", 0.0248, 0.3027, 0.1425], ["O", "8f", 0.031, 0.2126, 0.883], ["O", "8f", 0.0599, 0.2284, 0.5579], ["Br", "8f", 0.2233, 0.406, 0.3397]], "relaxed_in": "r²SCAN+rVV10", "starting_structure": "a measured one from the Crystallography Open Database"}, "values": {"refractive_index_at_long_wavelengths": 1.82, "electronic_permittivity": 3.32, "refractive_index_at_589_nm": 1.89, "refractive_index_at_589_nm_by_polarisation": {"at 33° from c": 1.75, "along b": 1.78, "at 19° from a": 2.12}, "birefringence_at_long_wavelengths": 0.323, "birefringence_at_589_nm": 0.369, "abbe_number": 14, "onset_of_direct_absorption_at_1_per_μm_eV": 3.11, "onset_above_band_gap_eV": 0.23, "onset_of_direct_absorption_at_10_per_μm_eV": 3.79, "direct_absorption_at_589_nm_per_μm": 0, "efficiency_of_an_ideal_solar_cell_0.5_μm_thick_by_direct_absorption_percent": 4.5}, "ground_state": {"method": "r²SCAN+rVV10", "program": "dft", "energy_above_hull_meV_per_atom": 250, "magnetic_order": "ferromagnetic", "kind_of_order_is_decided_in_this_method": false}, "notes_on_the_results": {"notes": ["Every transition is moved up by 1.46 eV, which makes the least direct gap 2.88 eV, as in HSE06. That is also its band gap.", "The transition across r²SCAN+rVV10's least direct gap, at Γ, is weak: its Kane energy 2|p|²/m is 0.01 eV, as a mean over polarisations. That is summed over the 2 transitions within about 0.03 eV of the lowest. The first transition at that point whose mean Kane energy is 1 eV or more lies 1.04 eV higher.", "Some polarisation reaches 1 per μm at 2.90 eV, and at 3.60 eV all of them do, a spread of 0.70 eV. The first polarisation lies at 35° from c and the last along b, 90° apart. In between, the strongest absorption falls back to 0.95 per μm, at 3.08 eV.", "Up to 10 eV, the mean ε₂, smoothed by 0.1 eV, has peaks of 2.4 at 4.0 eV, 4.3 at 5.6 eV and 3.3 at 6.9 eV.", "Sunlight (AM1.5G) offers 2.6 mA/cm² above the band gap of 2.88 eV, of which a film 500 nm thick on a mirror, with no reflection at its front, absorbs 1.9. With only the radiative loss of a perfect absorber with that gap, a film's efficiency would be 4.5%. That is as uncertain as the absorption near the edge.", "The shift exceeds the gap that it corrects, so the strength of the absorption near the edge is uncertain. Where that absorption is strong, the index is uncertain too, even at long wavelengths. In a magnet one shift for all transitions is crude, and those within an ion's own shell, which colour many such crystals, are missing.", "The remaining notes are on the crystal's structure and ground state.", "Its volume ends 5% smaller than in the measured structure from which it began. The calculation leaves out thermal and zero-point expansion.", "The magnetic order is undecided, since the lowest states are too close to rank with confidence."]}, "run_times": {"this_property": ["HSE06 single point with band energies (70 atoms, 15 k-points, bands at 5 k-points, spin-polarised): 2.2 min on 32 vCPUs (Intel Xeon).", "r²SCAN+rVV10 single point with independent-particle optics (70 atoms, 80 k-points, 324 bands, k·p interpolation between the k-points, spin-polarised): 7.5 min on 16 vCPUs (Intel Xeon).", "r²SCAN+rVV10 single point with independent-particle optics (70 atoms, 80 k-points, 1 k-point for the optics, 95 empty bands, spin-polarised): 7.6 min on 16 vCPUs (Intel Xeon).", "Together these used 5.2 vCPU-hours."]}}